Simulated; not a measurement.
{"formula": "TaNbCo2Sn2", "space_group": "Pm", "property": "effective masses", "method": {"name": "r²SCAN without spin–orbit coupling or phonons, as the bare bands' conductivity masses, averaged over each edge's carriers at 300 K", "program": "The DFT code and BoltzTraP2 26.3.1", "known_error": "We have no test on the edges of a gap that may lie between d levels, whose masses depend strongly on the functional."}, "notes": ["A carrier's mass is the harmonic mean over directions.", "The distance to the next band is the least at one k-point, among the states within 0.1 eV of the edge.", "Spin–orbit coupling on its heavy atoms can change the masses markedly.", "Coordinates of k are in the reciprocal axes of the conventional cell.", "The remaining notes are on the crystal's structure and ground state.", "In an intermetallic compound, boride, carbide or silicide of a transition metal, the gap in r²SCAN can be too wide as well as too narrow."], "values": {"electron_mass_mₑ": 1.4, "electron_masses_by_direction_mₑ": {"along a": 1.4, "along b": 1.4, "normal to the ab plane": 1.4}, "electron_density_of_states_mass_mₑ": 2.9, "effective_density_of_conduction_states_at_300_K_per_cm3": 1.2e+20, "conduction_bottom_at": "zone-boundary point k = (0, 0.5, 0.5)", "distance_to_the_next_conduction_band_eV": 0.0, "hole_mass_mₑ": 1.4, "hole_masses_by_direction_mₑ": {"along b": 1.4, "along a": 1.4, "normal to the ab plane": 1.4}, "hole_density_of_states_mass_mₑ": 4.6, "effective_density_of_valence_states_at_300_K_per_cm3": 2.5e+20, "valence_top_at": "zone-boundary point k = (0, 0, 0.5)", "distance_to_the_next_valence_band_eV": 0.0}, "structure": {"cell": {"a": 8.379, "b": 4.19, "c": 12.569, "beta": 109.47}, "sites": [["Ta", "1a", 0, 0, 0], ["Ta", "1a", 0.2498, 0, 0.4998], ["Ta", "1a", 0.4998, 0, -0.0001], ["Ta", "1b", 0.6249, 0.5, 0.7498], ["Nb", "1a", 0.75, 0, 0.4999], ["Nb", "1b", 0.1249, 0.5, 0.7499], ["Nb", "1b", 0.3751, 0.5, 0.25], ["Nb", "1b", 0.8748, 0.5, 0.2499], ["Co", "1a", 0.1877, 0, 0.8754], ["Co", "1a", 0.437, 0, 0.3752], ["Co", "1a", 0.6873, 0, 0.8749], ["Co", "1a", 0.9381, 0, 0.3751], ["Co", "1b", 0.062, 0.5, 0.1243], ["Co", "1b", 0.3129, 0.5, 0.6248], ["Co", "1b", 0.5622, 0.5, 0.1243], ["Co", "1b", 0.812, 0.5, 0.6252], ["Sn", "1a", 0.1248, 0, 0.2497], ["Sn", "1a", 0.3753, 0, 0.7499], ["Sn", "1a", 0.6248, 0, 0.2497], ["Sn", "1a", 0.8748, 0, 0.7503], ["Sn", "1b", 0.0004, 0.5, 0.5001], ["Sn", "1b", 0.2499, 0.5, 0.9999], ["Sn", "1b", 0.4997, 0.5, 0.5001], ["Sn", "1b", 0.7497, 0.5, 0.9995]], "relaxed_in": "r²SCAN", "starting_structure": "a calculated one from the Open Quantum Materials Database"}, "ground_state": {"method": "r²SCAN", "program": "dft", "energy_above_hull_meV_per_atom": 0, "magnetic_order": "none"}, "notes_on_the_results": {"notes": ["Two bands meet at the conduction bottom, to within 5 meV."]}, "run_times": {"this_property": ["r²SCAN single point with band energies, 6 runs (24 atoms, 24 k-points): from 26 s (bands at 42 k-points) to 3.0 min (bands at 320 k-points) on 16 vCPUs (AMD EPYC), summing to 12 min.", "BoltzTraP2, band interpolation and Boltzmann transport (24 atoms, 18 bands, 806 irreducible k-points): 30 s on 4 vCPUs (AMD EPYC).", "Together these used 3.1 vCPU-hours."]}}